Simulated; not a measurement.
{"formula": "Fe2TeO6", "space_group": "P4_2/mnm", "property": "core-level binding energy in X-ray photoemission", "of": {"line": "O 1s"}, "method": {"name": "r²SCAN+U (U = 2.5 eV on Fe) without the valence electrons' spin–orbit coupling, with a core electron taken out of one atom in a supercell of 72 atoms, and the valence electrons relaxed (ΔSCF)", "program": "dft", "known_error": "We have set no line with a U against a measurement. Without one, r²SCAN's own energies in crystals with a gap were usually too high, by up to 1.3 eV for a 1s line and 3.8 for others."}, "notes": ["The spins were started in the crystal's antiferromagnetic order.", "Counted from the valence band's top, an energy tells as much of that top as of the atom's charge, and a spectrum that is counted from the Fermi level would lie higher.", "The sites of O are numbered as the structure lists them, and a value without a site is the mean over its atoms.", "The energies are the calculation's own, with no measured line to set their scale. In the supercell, the DFT code's search for a lower state of the electrons was off. Satellites, vibrations and surfaces are left out.", "The remaining notes are on the crystal's structure and ground state.", "In our tests on oxides, the gap in r²SCAN with a U missed measured ones by 0.5 eV on average, and was about as often too wide as too narrow.", "r²SCAN+U can choose the wrong magnetic order, or give one to a crystal that really has none."], "values": {"binding_energy_from_the_valence_band_top_eV": 528.45, "binding_energy_from_the_valence_band_top_by_site_eV": {"O1": 528.41, "O2": 528.46}, "counted_from": "the valence band's top"}, "structure": {"cell": {"a": 4.618, "c": 9.126}, "sites": [["Fe", "4e", 0, 0, 0.3348], ["Te", "2a", 0, 0, 0], ["O", "4f", 0.2961, 0.2961, 0], ["O", "8j", 0.3077, 0.3077, 0.3396]], "relaxed_in": "r²SCAN+U (U = 2.5 eV on Fe)", "starting_structure": "a measured one from the Crystallography Open Database"}, "ground_state": {"method": "r²SCAN+U", "program": "dft", "energy_above_hull_meV_per_atom": 0, "magnetic_order": "antiferromagnetic"}, "notes_on_the_results": {"notes": ["The same calculation in plain r²SCAN gives a mean of 528.65 eV.", "The hole leaves the supercell charged. The DFT code adds 0.34 eV for its periodic images, with the electrons' permittivity of 6.4 to 7.2 that it gives in PBEsol+U."]}, "run_times": {"this_property": ["r²SCAN+U single point (18 atoms, 36 k-points, spin-polarised): 9 s on 4 vCPUs (AMD EPYC).", "PBEsol+U DFPT permittivity and Born charges with their ground state (18 atoms, 100 k-points, 400-point k-mesh for the field's response in a reduced basis, spin-polarised): 2.0 min on 16 vCPUs (AMD EPYC).", "pydefect, image-charge correction: 2 s on 4 vCPUs (AMD EPYC).", "r²SCAN+U ΔSCF core-level binding energy from a ground state and a core-hole run, 2 runs (72 atoms, 9 k-points, spin-polarised): 82 s to 1.8 min each on 16 vCPUs (AMD EPYC).", "r²SCAN single point (18 atoms, 36 k-points, spin-polarised): 9 s on 4 vCPUs (AMD EPYC).", "r²SCAN ΔSCF core-level binding energy from a ground state and a core-hole run, 2 runs (72 atoms, 9 k-points, spin-polarised): 88 s to 2.3 min each on 16 vCPUs (AMD EPYC).", "Together these used 2.4 vCPU-hours."]}}